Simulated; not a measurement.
{"formula": "Mg3Zr2NbN6", "space_group": "C2/m", "property": "Bader charges", "method": {"name": "r²SCAN, with Bader's analysis of the density", "program": "our DFT code", "known_error": "In our tests on over 100 crystals, our DFT code's and VASP's mean charges of an element differed by 0.01 e in the median, and by about 0.3 e at most, in perchlorates, where our DFT code's match a calculation with all the electrons."}, "notes": ["Sites are numbered by element in the order of the structure's list, and are given only where an element's atoms differ by 0.05 e or more.", "A Bader charge is not an oxidation state: in a salt it's usually smaller, and in an alloy it also counts how the atoms share the space.", "Our own script averages the atoms' charges, and gives any maximum of the density on a bond between two like atoms of a non-metal or metalloid to those atoms.", "Electrons between the atoms, as in an electride, count as an atom's unless the density has a maximum there."], "structure": {"cell": {"a": 13.726, "b": 3.157, "c": 6.302, "beta": 102.81}, "sites": [["Mg", "2a", 0, 0, 0], ["Mg", "4i", 0.3347, 0, 0.6683], ["Zr", "4i", 0.3344, 0, 0.1682], ["Nb", "2c", 0, 0, 0.5], ["N", "4i", 0.1609, 0, 0.5813], ["N", "4i", 0.1677, 0, 0.0783], ["N", "4i", 0.4996, 0, 0.2608]], "relaxed_in": "r²SCAN", "starting_structure": "a calculated one from the Alexandria database"}, "values": {"mean_charges_e": {"Mg": 1.72, "Zr": 2.27, "Nb": 2.21, "N": -1.99}, "charges_of_unlike_sites_e": {"N1": -1.98, "N2": -2.03, "N3": -1.95}, "mean_basin_volumes_Å3": {"Mg": 4.8, "Zr": 10.4, "Nb": 10.4, "N": 14.6}}, "ground_state": {"method": "r²SCAN", "program": "our DFT code", "energy_above_hull_meV_per_atom": 52, "magnetic_order": "none"}, "notes_on_the_results": {"notes": ["The remaining notes are on the crystal's structure and ground state.", "The ground state's Fermi level lies about 1.0 eV above a gap of about 0.8 eV, with 1 electron between them for every 12 atoms."]}, "run_times": {"this_property": ["Our DFT code, r²SCAN single point with Bader charges (12 atoms, 756 k-points): 13 s on 16 vCPUs (AMD EPYC)."]}}